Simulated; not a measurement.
{"material": "amorphous Hf₆₈Nb₂₁Bi₁₁ oxide", "family": "optical oxide films and glasses", "design": {"base": "Hf", "second": "Nb", "second_percent": 21, "third": "Bi", "third_percent": 11, "fourth": null, "fourth_percent": 0}, "nominal_atomic_percent": {"Bi": 3.61, "Hf": 22.3, "Nb": 6.89, "O": 67.21}, "method": "One cell of this glass, which learned potentials quenched from the melt and DFT then relaxed. One cell's values scatter about the glass's. Springs kept the hot anions from pairing. So fast a quench leaves more disorder than a real glass has, and the composition may really crystallise or unmix. VASP then calculated the cells in r²SCAN+rVV10 at one k-point, without spin. A cell counts as relaxed if no force is over 0.15 eV/Å. A learned potential proposes how the ions follow a strain or a field, and directions in which it slides are pinned. That can leave one cell's modulus a fifth too high. The moduli are Voigt's averages, an upper bound. Neighbours are counted within 1.32 times the cation's usual distance to its three nearest anions, and their means are over the cations. The mean bond length averages each kind of bond's median. The formation energy is from the elements' crystals and molecules, whose runs had their own cutoff and k-meshes, with no correction. The electrons' responses are plain r²SCAN's. The spectrum is of independent electrons on a finer mesh, with the empty bands raised by HSE06's shift. Tauc's line is fitted where α is 30,000 to 200,000 per cm, and no gap is given where it ends well below the cells' lowest transitions. The index is at 633 nm, from ε∞ in a finite field, with that spectrum's dispersion.", "check_against_measurements": {"summary": "Against measurements on dense films and bulk glasses of oxides and oxynitrides, this method's mean error, and its root-mean-square error in a change, were: density 1% low and 5% (45 cases); Young's modulus 18% low and 21% (29 cases); index 1% high and 3% (34 cases); dielectric constant κ 3% low and 37% (76 cases); Tauc gap 13% low and 23% (31 cases, and 1 with no value). Over amorphous materials of all sorts, they were 1% high and 2% for 50 bond lengths, and 1% high and 13% for 53 coordination numbers. No formation energy or thermal conductivity was compared.", "properties": {"density": {"bar": "met", "least_change_taken_as_resolved": "12%"}, "Young's modulus": {"bar": "missed, with an error in a change of 21% (23% among films), against a bar of 11% and 64% for predicting no change", "least_change_taken_as_resolved": "26%"}, "refractive index": {"bar": "missed, with an error in a change of 4.1% among films, against a bar of 3.5% and 19% for predicting no change", "least_change_taken_as_resolved": "7%"}, "dielectric constant κ": {"bar": "missed, with an error in a change of 37% (45% among films), against a bar of 15% and 90% for predicting no change", "least_change_taken_as_resolved": "57%"}, "Tauc gap": {"bar": "missed, with an error in a change of 23%, against a bar of 9% and 39% for predicting no change", "least_change_taken_as_resolved": "26%"}, "mean bond length": {"bar": "missed, with an error in a change of 2.7% among films, against a bar of 2% and 22% for predicting no change", "least_change_taken_as_resolved": "4%"}, "mean coordination number": {"bar": "missed, with an error in a change of 13% (15% among films), against a bar of 10% and 69% for predicting no change", "least_change_taken_as_resolved": "17%"}}}, "atoms_in_the_cell": {"Bi": 3, "Hf": 22, "Nb": 7, "O": 66}, "density_g_per_cm3": 7.997, "youngs_modulus_gpa": 121.356, "mean_coordination": 6.125, "mean_bond_length_angstrom": 2.093, "formation_energy_ev_per_atom": -3.333, "bulk_modulus_gpa": 104.086, "shear_modulus_gpa": 46.472, "failures": [], "structure_from_the_learned_potential": {"cubic_cell_side_angstrom": 10.957, "positions_angstrom": {"Bi": [[1.274, 4.47, 1.542], [1.248, 0.567, 9.875], [2.532, 4.032, 7.605]], "Hf": [[0.138, 10.724, 2.146], [5.932, 0.261, 0.12], [5.506, 7.141, 7.138], [6.036, 4.064, 2.887], [7.449, 10.52, 6.385], [3.295, 9.886, 1.523], [4.473, 0.98, 8.253], [0.998, 3.606, 4.882], [0.054, 8.259, 10.843], [9.1, 0.157, 9.18], [9.011, 2.143, 1.039], [7.762, 7.336, 4.333], [3.847, 6.161, 4.725], [4.849, 2.147, 5.346], [5.349, 7.712, 2.155], [3.424, 1.982, 2.476], [4.135, 3.482, 10.58], [7.064, 2.961, 8.695], [7.734, 1.113, 3.627], [4.769, 9.592, 4.983], [9.755, 2.284, 6.652], [8.019, 8.641, 0.615]], "Nb": [[3.236, 6.749, 10.197], [10.126, 8.484, 6.615], [1.71, 0.318, 6.269], [9.283, 4.622, 3.314], [6.521, 5.659, 10.506], [0.501, 7.334, 3.419], [8.44, 5.797, 7.879]], "O": [[4.882, 5.805, 2.922], [10.593, 1.312, 8.241], [5.235, 0.259, 6.398], [9.802, 9.399, 1.244], [0.435, 1.55, 5.439], [4.0, 0.669, 0.838], [5.626, 4.374, 9.269], [2.884, 2.154, 6.196], [2.612, 4.93, 9.898], [6.59, 2.58, 4.413], [8.088, 3.165, 2.633], [2.51, 2.871, 0.722], [1.447, 9.768, 0.592], [9.457, 6.631, 3.351], [10.564, 1.023, 0.371], [0.328, 5.092, 3.565], [4.272, 7.163, 8.755], [1.552, 7.419, 9.781], [9.644, 1.014, 2.776], [1.707, 2.954, 3.116], [10.759, 9.906, 9.518], [6.349, 7.434, 0.221], [9.912, 6.948, 7.888], [6.96, 6.737, 8.668], [4.42, 0.816, 3.869], [7.514, 5.286, 3.883], [9.186, 7.466, 10.558], [6.201, 8.923, 6.541], [2.397, 4.916, 5.429], [8.747, 8.877, 5.339], [3.183, 2.428, 9.032], [4.62, 5.495, 0.217], [7.656, 6.462, 6.297], [5.105, 10.494, 9.368], [8.338, 2.014, 10.105], [5.559, 2.564, 7.297], [10.14, 3.88, 1.532], [5.597, 1.974, 9.888], [7.867, 1.156, 7.773], [8.727, 0.953, 5.428], [8.08, 4.727, 9.551], [6.752, 10.478, 4.384], [3.911, 7.857, 5.916], [2.797, 10.328, 5.246], [0.407, 9.857, 6.627], [7.404, 8.071, 2.456], [5.519, 9.616, 1.232], [9.784, 3.592, 4.82], [7.705, 10.245, 10.404], [8.486, 3.848, 7.289], [5.784, 7.697, 4.273], [5.035, 3.001, 1.464], [0.517, 7.092, 1.518], [7.312, 0.989, 1.57], [2.567, 0.086, 7.953], [8.771, 9.697, 7.723], [7.047, 4.908, 1.124], [2.262, 6.931, 3.641], [4.002, 8.987, 3.161], [4.259, 3.462, 3.89], [2.071, 0.333, 2.512], [10.951, 7.353, 5.436], [5.019, 5.476, 6.206], [3.577, 7.877, 0.795], [0.407, 9.195, 3.438], [0.475, 3.659, 6.955]]}}, "structure_relaxed_by_dft": {"cubic_cell_side_angstrom": 10.914, "positions_angstrom": {"Bi": [[1.295, 4.495, 1.532], [1.285, 0.594, 9.82], [2.517, 4.043, 7.574]], "Hf": [[0.134, 10.689, 2.116], [5.912, 0.273, 0.117], [5.494, 7.107, 7.119], [6.016, 4.049, 2.883], [7.436, 10.472, 6.354], [3.281, 9.846, 1.512], [4.454, 0.962, 8.209], [0.974, 3.615, 4.866], [0.029, 8.218, 10.781], [9.094, 0.163, 9.167], [8.979, 2.161, 1.026], [7.725, 7.327, 4.33], [3.842, 6.148, 4.708], [4.834, 2.144, 5.33], [5.318, 7.668, 2.144], [3.404, 1.972, 2.469], [4.115, 3.449, 10.54], [7.04, 2.955, 8.655], [7.707, 1.103, 3.6], [4.756, 9.556, 4.959], [9.705, 2.262, 6.622], [7.96, 8.621, 0.619]], "Nb": [[3.209, 6.711, 10.164], [10.087, 8.447, 6.619], [1.693, 0.319, 6.252], [9.24, 4.617, 3.295], [6.487, 5.642, 10.465], [0.494, 7.327, 3.417], [8.438, 5.772, 7.87]], "O": [[4.849, 5.769, 2.9], [10.602, 1.3, 8.2], [5.237, 0.252, 6.369], [9.746, 9.369, 1.234], [0.438, 1.556, 5.406], [3.971, 0.671, 0.806], [5.591, 4.357, 9.228], [2.894, 2.138, 6.211], [2.572, 4.892, 9.898], [6.57, 2.565, 4.397], [8.046, 3.154, 2.626], [2.474, 2.836, 0.716], [1.428, 9.714, 0.595], [9.412, 6.619, 3.343], [10.476, 0.994, 0.309], [0.317, 5.088, 3.554], [4.255, 7.107, 8.725], [1.535, 7.382, 9.728], [9.619, 1.037, 2.745], [1.706, 2.961, 3.119], [10.736, 9.844, 9.459], [6.293, 7.41, 0.218], [9.92, 6.918, 7.895], [6.946, 6.712, 8.648], [4.418, 0.802, 3.848], [7.476, 5.27, 3.875], [9.114, 7.419, 10.529], [6.202, 8.87, 6.493], [2.389, 4.9, 5.424], [8.724, 8.862, 5.321], [3.145, 2.4, 9.0], [4.594, 5.454, 0.227], [7.658, 6.442, 6.291], [5.097, 10.433, 9.318], [8.289, 2.014, 10.058], [5.544, 2.552, 7.261], [10.098, 3.898, 1.516], [5.56, 1.964, 9.832], [7.891, 1.172, 7.728], [8.708, 0.93, 5.383], [8.052, 4.701, 9.524], [6.729, 10.411, 4.35], [3.893, 7.828, 5.912], [2.79, 10.301, 5.227], [0.401, 9.825, 6.593], [7.356, 8.034, 2.454], [5.502, 9.586, 1.225], [9.721, 3.575, 4.799], [7.673, 10.216, 10.342], [8.461, 3.835, 7.262], [5.734, 7.624, 4.268], [5.023, 2.97, 1.455], [0.487, 7.058, 1.513], [7.293, 0.983, 1.551], [2.556, 0.056, 7.937], [8.744, 9.653, 7.707], [7.033, 4.904, 1.134], [2.256, 6.895, 3.613], [3.991, 8.948, 3.15], [4.237, 3.451, 3.878], [2.065, 0.335, 2.499], [10.899, 7.316, 5.416], [5.009, 5.44, 6.186], [3.557, 7.841, 0.796], [0.396, 9.187, 3.431], [0.458, 3.665, 6.93]]}}, "run_times": ["melt and quench on the learned potential PET-MAD-S 1.6 (with VASP's single points, to correct its pressure), 6 runs (97 to 103 atoms): 9,303 to 10,009 s each on 4 vCPUs (AMD EPYC).", "r²SCAN+rVV10 relaxation in VASP, 6 runs (97 to 103 atoms): 473 to 1,132 s each on 16 vCPUs (AMD EPYC, Intel Xeon).", "r²SCAN response to a field in VASP, 4 runs (97 to 103 atoms): 2,060 to 2,469 s each on 16 vCPUs (AMD EPYC, Intel Xeon).", "r²SCAN response to a field in VASP (again, by damped steps, as the Born charges had missed their sum rule), 3 runs (97 to 103 atoms): 3,514 to 6,126 s each on 16 vCPUs (AMD EPYC).", "r²SCAN+rVV10 force constants in VASP, 4 runs (97 to 103 atoms): 522 to 1,095 s each on 16 vCPUs (AMD EPYC, Intel Xeon).", "r²SCAN+rVV10 elastic constants in VASP, 6 runs (97 to 103 atoms): 958 to 2,336 s each on 16 vCPUs (AMD EPYC, Intel Xeon).", "HSE06 levels in VASP, 4 runs (97 to 103 atoms): 297 to 421 s each on 16 vCPUs (AMD EPYC).", "r²SCAN optical spectrum in VASP, 4 runs (97 to 103 atoms): 865 to 1,770 s each on 16 vCPUs (AMD EPYC, Intel Xeon)."]}